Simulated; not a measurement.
{"formula": "LiAl3", "space_group": "Pm-3m", "property": "relaxed structure and ground state", "method": {"name": "PBE", "program": "dft", "in_general": "The crystal is relaxed with density functional theory in a plane-wave PAW code, using PBE, a GGA functional, with spin. DFT starts from a learned potential's guess (PET-MAD or PET-OMat) where that lies near the starting structure, and from the starting structure too where the guess goes far. A few collinear magnetic orders are tried wherever a moment survives, and the relaxation keeps the starting symmetry unless such an order lowers it. All this is at 0 K, for perfectly ordered crystals, without zero-point energy, spin–orbit coupling, a Hubbard U or long-range dispersion forces."}, "values": {"volume_Å3_per_atom": 16.31, "density_g_per_cm3": 2.24, "formation_energy_eV_per_atom": -0.099, "band_gap_eV": 0.0, "magnetic_order": "none"}, "structure": {"cell": {"a": 4.026}, "sites": [["Li", "1a", 0, 0, 0], ["Al", "3c", 0, 0.5, 0.5]], "relaxed_in": "PBE", "starting_structure": "a calculated one from the Materials Project", "before_relaxation": {"space_group": "Pm-3m", "cell": {"a": 3.996}, "sites": [["Li", "1a", 0, 0, 0], ["Al", "3c", 0, 0.5, 0.5]]}}, "notes_on_the_results": {"notes": ["Relaxed LiAl₃: space group Pm-3m, 4 atoms in the primitive cell, 16.31 Å³ per atom, 2.24 g/cm³", "Neighbours: Li has 12 Al at 2.85 Å [cuboctahedron]. Al has 4 Li at 2.85 Å and 8 Al at 2.85 Å [cuboctahedron].", "Formation energy: −0.099 eV per atom, from bcc Li (space group Im-3m) and fcc Al (space group Fm-3m).", "Magnetism: no moments survive from a start with parallel spins.", "Band gap (PBE): none, so it is a metal. The density of states at the Fermi level, averaged over about 0.1 eV, is 0.33 per eV per atom."]}, "run_times": {"this_calculation": ["PBE single point, 3 runs (4 atoms): from 3 s (128 k-points, spin-polarised) to 4 s (500 k-points, spin-polarised, light settings) on 4 vCPUs (AMD EPYC), summing to 10 s.", "PBE relaxation, 2 runs (4 atoms): 4 s (686 k-points, 5 steps) and 6 s (3,456 k-points, 4 steps) on 4 vCPUs (AMD EPYC).", "PBE single point with band energies (4 atoms, 686 k-points, bands at 140 k-points): 5 s on 4 vCPUs (AMD EPYC).", "Together these used 1.7 vCPU-minutes."]}}